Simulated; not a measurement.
{"formula": "Bi2SnTe4", "space_group": "R-3m", "property": "lattice thermal conductivity", "of": {"temperature_K": 300}, "method": {"name": "the phonons' Boltzmann equation with three-phonon, four-phonon and isotope scattering, and wave-like tunnelling between branches, on forces from r²SCAN+rVV10", "program": "The DFT code, phono3py 4.13 and FourPhonon 1.3, with our own scripts for the force constants", "known_error": "In our test of r²SCAN+rVV10 near 300 K on 14 crystals of layers or chains, and none of molecules, it was typically a factor of 1.4 from the measured value, and mostly too high."}, "notes": ["The crystal is taken as perfectly ordered, and any mixing of its elements on one kind of site, as in a solid solution, would usually lower the conductivity, and greatly if their masses differ widely.", "The conductivity is a mean over directions, for the perfect lattice as it is at 0 K, whether or not that survives to this temperature.", "The force constants were fitted to the forces in 114 randomly displaced supercells, with Born charges found by perturbation theory with r²SCAN.", "Across weak bonds the value is the least sure: in three layered crystals, other random supercells moved it by 11 to 24%, and the ratio of the best direction to the worst by up to 37%.", "The strongest bonds set the cubic forces' share, which says little of a loosely held atom.", "The carriers' medians are weighted by the heat that each mode carries, and that of the free path needn't be the product of the other two. These medians follow whichever modes still carry the heat, so more scattering can raise them.", "The carriers' speed along a direction is only its part that way, and the figures that name no direction are of the mean.", "Branches are counted from the lowest at each wavevector.", "The phonons' mesh has 1,521 wavevectors, and a listed mode's share of the heat is that of all its equivalent wavevectors together. The modes nearest Γ also stand for the longer waves that the mesh misses, so their shares, and those of the lowest frequencies, depend on the mesh.", "Tunnelling between branches is in the conductivity, and is left out of the shares of the heat and of the medians.", "An element's sites are numbered in the order in which the structure lists them.", "Wavevectors q are in the reciprocal axes of the conventional cell.", "The vibrations are calculated without spin–orbit coupling, which can shift them with such heavy atoms.", "The remaining notes are on the crystal's structure and ground state.", "Without spin–orbit coupling, the gap in r²SCAN+rVV10 of a compound of Pb, Bi or Po can be far wider than the real one, as it is in PbTe and Bi₂Te₃.", "With spin–orbit coupling a gap in r²SCAN+rVV10 is usually too narrow, so it needn't be nearer the real one than the gap without."], "caution": "The crystal's structure or ground state is in some doubt; see the notes after the results.", "structure": {"cell": {"a": 4.416, "c": 42.382}, "sites": [["Bi", "6c", 0, 0, 0.4253], ["Sn", "3a", 0, 0, 0], ["Te", "6c", 0, 0, 0.132], ["Te", "6c", 0, 0, 0.2897]], "relaxed_in": "r²SCAN+rVV10", "starting_structure": "a calculated one from the Materials Project"}, "values": {"conductivity_W_per_m_K": 1.2, "conductivity_by_axis_W_per_m_K": {"a": 1.4, "b": 1.4, "c": 0.59}, "isotopically_pure_conductivity_W_per_m_K": 1.2, "conductivity_in_100_nm_grains_W_per_m_K": 0.93, "conductivity_by_axis_within_one_100_nm_grain_W_per_m_K": {"a": 1.2, "b": 1.2, "c": 0.42}, "frequency_below_which_heat_is_carried_in_100_nm_grains_cm-1": {"50%": 34, "90%": 97}, "percent_of_heat_by_the_lowest_three_branches_in_100_nm_grains": 56, "lattice_thermal_diffusivity_mm2_per_s": 0.97, "isochoric_heat_capacity_MJ_per_m3_K": 1.2, "heat_carriers": {"median_free_path_nm": 14, "median_speed_km_per_s": 1.2, "median_lifetime_ps": 12, "percent_of_heat_capacity_that_carries_half_the_heat": 2.0}, "heat_carriers_along_the_best_direction": {"median_speed_km_per_s": 0.92, "median_lifetime_ps": 10, "percent_of_heat_capacity_that_carries_half_the_heat": 1.6}, "heat_carriers_along_the_worst_direction": {"median_speed_km_per_s": 0.69, "median_lifetime_ps": 25, "percent_of_heat_capacity_that_carries_half_the_heat": 0.37}, "frequency_below_which_heat_is_carried_cm-1": {"50%": 27, "90%": 90}, "percent_of_heat_by_frequency_cm-1": {"0 to 20": 33, "20 to 40": 33, "40 to 60": 16, "60 to 80": 4, "80 to 100": 6, "100 to 120": 5, "over 120": 2}, "percent_of_heat_by_branch": {"1": 24, "2": 21, "3": 20, "4": 6, "5": 7, "6": 5, "7 to 21": 18}, "modes_that_carry_the_most_heat": [{"branch": 3, "at": "q = (0, 1/13, 1/3)", "equivalent_wavevectors": 6, "frequency_cm-1": 19, "speed_km_per_s": 2.6, "lifetime_ps": 35, "percent_of_heat": 3.0}, {"branch": 3, "at": "q = (1/13, 0, 0)", "equivalent_wavevectors": 6, "frequency_cm-1": 20, "speed_km_per_s": 2.8, "lifetime_ps": 23, "percent_of_heat": 2.7}, {"branch": 3, "at": "q = (0, 0, 1/3)", "equivalent_wavevectors": 2, "frequency_cm-1": 6, "speed_km_per_s": 2.2, "lifetime_ps": 360, "percent_of_heat": 2.7}, {"branch": 2, "at": "q = (1/13, 0, 1/3)", "equivalent_wavevectors": 6, "frequency_cm-1": 10, "speed_km_per_s": 1.6, "lifetime_ps": 71, "percent_of_heat": 2.4}, {"branch": 2, "at": "q = (1/13, 0, 0)", "equivalent_wavevectors": 6, "frequency_cm-1": 12, "speed_km_per_s": 1.9, "lifetime_ps": 40, "percent_of_heat": 2.3}, {"branch": 1, "at": "q = (1/13, 0, 1/3)", "equivalent_wavevectors": 6, "frequency_cm-1": 10, "speed_km_per_s": 1.5, "lifetime_ps": 64, "percent_of_heat": 1.8}, {"branch": 1, "at": "q = (1/13, 0, 0)", "equivalent_wavevectors": 6, "frequency_cm-1": 11, "speed_km_per_s": 1.7, "lifetime_ps": 35, "percent_of_heat": 1.5}, {"branch": 2, "at": "q = (1/13, 0, 2/3)", "equivalent_wavevectors": 6, "frequency_cm-1": 10, "speed_km_per_s": 1.1, "lifetime_ps": 110, "percent_of_heat": 1.4}], "heat_capacity_weighted_anharmonic_linewidth_percent_of_frequency": 3.0, "cubic_forces_at_classical_thermal_displacements_percent_of_harmonic": 22, "four_phonon_percent_of_heat_carrying_phonons_scattering": 10, "tunnelling_percent_of_conductivity": 13}, "ground_state": {"method": "r²SCAN+rVV10", "program": "dft", "energy_above_hull_meV_per_atom": 0, "magnetic_order": "none"}, "notes_on_the_results": {"notes": ["The conductivity would be 12% higher without four-phonon scattering, and 2% lower in the relaxation-time approximation.", "Our own correction for the longest sound waves, which phono3py's mesh samples poorly, gives 6% of the conductivity.", "The grains' walls are taken to scatter every phonon. The conductivity in grains includes 0.15 W/(m K) of tunnelling, which was calculated again with the walls' scattering added to the modes' widths. The values by axis within one grain include tunnelling.", "Tunnelling isn't calculated again for the mean values without four-phonon scattering and with one isotope of each element, but is held at 0.15 W/(m K).", "By the fitted force constants, the lowest optical mode at Γ is 29 cm⁻¹, moving the atoms mostly perpendicular to c, with 71% of its kinetic energy on Bi and 29% on Te (24% on Te1); and the lowest mode of the waves that double the cell, at q = (0, 0, 3/2), is 12 cm⁻¹, moving the atoms mostly perpendicular to c, with 45% of its kinetic energy on Bi, 41% on Te (21% on Te2 and 20% on Te1) and 14% on Sn. Under 40 cm⁻¹ the fit can be off by tens of cm⁻¹, and can hide a weak instability. A mode can be low because its atoms are heavy, so these shares needn't show which atom is held most loosely.", "A separate calculation of its harmonic spectrum, by frozen waves, found no imaginary mode at its own wavevectors.", "The remaining notes are on the crystal's structure and ground state.", "Learned potentials relaxed some other structures of this formula and put them higher, and DFT didn't calculate them, so one may still be lower."]}, "run_times": {"this_property": ["Drawing of randomly displaced supercells: 1 s on 4 vCPUs (Intel Xeon).", "r²SCAN+rVV10 single point, 42 runs: from 21 s (21 atoms, 18 k-points) to 2.3 min (35 atoms, 24 k-points) on 4 vCPUs, summing to 40 min.", "r²SCAN+rVV10 single point, 66 runs: from 9 s (21 atoms, 16 k-points) to 42 s (35 atoms, 24 k-points) on 16 vCPUs, summing to 22 min.", "r²SCAN+rVV10 single point, 10 runs (35 atoms, 24 k-points): 4 s each on one H100 GPU, summing to 37 s.", "r²SCAN DFPT permittivity and Born charges with their ground state (7 atoms, 169 k-points, 289-point k-mesh for the density and further k-points of its own for the field's response): 11 min on 4 vCPUs (Intel Xeon Platinum 8488C).", "phono3py and FourPhonon, phonon Boltzmann transport with three-phonon scattering and randomly sampled four-phonon processes, after a fit of force constants to given forces (7 atoms, 1,521 three-phonon q-points): 5.0 min on 16 vCPUs (AMD EPYC).", "Together these used 11 vCPU-hours and 37 s of an H100."]}}